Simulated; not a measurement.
{"material": "amorphous SiO₂/largely crystalline HfO₂ with an oxide layer of 75% Sm and 25% Ta", "family": "dipole layers between amorphous silica and largely crystalline hafnia", "design": {"dopant": "Sm", "codopant": "Ta", "share": 25}, "added_cations_1e14_per_cm2": {"Sm": 5.44, "Ta": 1.81}, "method": "Learned potentials made this structure. NEP89 quenched the two films, and PET-MAD relaxed them, and then, with every mass set to 25 u, melted the middle of the stack at 5000 K, held it at 3200 K for 4.5 ps, cooled it to 1400 K in 9 ps and then to 100 K, and relaxed it. r²SCAN in our DFT code at 500 eV (PAW, Γ point, dipole correction) then relaxed it for up to 12 steps, towards 0.12 eV/Å. Atoms tagged 0 stayed where the potentials put them, and those tagged 2 moved as one body. The undoped stacks' and crystalline oxides' values were calculated beforehand in our DFT code, with the same PAW files. A threshold shift is the vacuum step of a blank, which is the same stack with a layer of HfO₂, less this stack's. The learned potential is poor for open 4f shells, so it melted Y in place of Sm, and only the DFT relaxation tells the two apart. There Sm is trivalent, with its 4f electrons held in the core, so their levels are left out of the gap.", "check_against_measurements": "This method missed its check: for six elements, differences between mean shifts were 0.32 V off, where 0.25 was allowed and predicting no change gives 0.44. That supports a large change's direction, and not its size. The other quantities are unchecked. No measured shift was compared for Sm.", "limits": "There is no silicon channel, gate metal or fixed charge, and the layer was put at the interface by hand. The potentials have no explicit long-range electrostatics. PET-MAD's energies favour large dipoles more than r²SCAN's do, so it probably exaggerates differences between layers. The slab's free faces can set its gap. The melt's height is fixed by an assumed volume for each oxide, which the added thickness mostly repeats.", "note": "This is one small glass. Its step scatters from glass to glass by 0.6 to 1.2 V, depending on the layer, so only the mean of many is a prediction. A state's shares are as our DFT code divides it among the atoms, and another division would give other shares.", "caution": "Some of these results are doubtful; see the notes after them.", "zero_of_the_shifts": "The blank only adds HfO₂ to HfO₂, which should shift nothing, yet its vacuum step lies 0.26 ± 0.05 V from that of the stack with no layer, for an unknown cause. So the zero of these shifts is unsure by about that much, and those from the blank were mostly more negative than the measured ones.", "threshold_shift_of_all_cells_V": {"mean": -0.351, "standard_error": 0.07, "cells": 128, "mean_from_the_stack_with_no_layer": -0.087}, "r2SCAN": {"vacuum_step_hafnia_less_silica_eV": -0.947, "slab_gap_eV": 3.837, "highest_filled_state_shares": {"O": 0.95, "Si": 0.0, "Hf": 0.05, "Sm": 0.0, "Ta": 0.0}, "lowest_empty_state_shares": {"O": 0.35, "Si": 0.0, "Hf": 0.11, "Sm": 0.06, "Ta": 0.48}, "threshold_shift_V": -0.343, "largest_force_left_eV_per_angstrom": 0.109, "dopants": {"Sm": {"effective_coordination_number": 5.85, "oxygen_bond_angstrom": 2.36, "share_of_its_oxygens_on_Si": 0.44, "share_of_its_oxygens_on_Hf": 0.6}, "Ta": {"effective_coordination_number": 5.45, "oxygen_bond_angstrom": 1.976, "share_of_its_oxygens_on_Si": 0.2, "share_of_its_oxygens_on_Hf": 0.5}}, "Si_O_Si_bridges": 41, "oxygens_on_one_Si": 14, "O_O_bonds": 0}, "structure_from_the_learned_potentials": {"cell_angstrom": [10.5, 10.5, 29.0], "elements": "O O O Si O Si Si Si Si O O O Si O O Si O O Si O Si O O Si O Si O Si O Si O O O O O Si O O Si O Si O O O O O O Si O O O O O O O Si O Si Si Si Si O Si O O O O O Si O O O O Hf O Hf Hf O O O O O O O O O Hf Hf O O O Hf O Hf O O O O Hf O Hf O O O Hf O Hf Hf O O O O Hf Hf Hf O Hf Hf O Hf O O O Hf Hf Hf O O O Hf O Hf O O O O O O O O Hf O O O Sm O O Sm O O O Sm Sm Sm O Sm O O Ta O O O O O Ta O", "tags": "1010011110010111110000110000100011111101010100100001000111101011010101002212212212222111212111222221221121112122122111121111221212211121211112221111111111111111111111", "positions_angstrom": [[3.153, 5.493, 10.056], [8.64, 5.703, 7.599], [2.18, 9.753, 9.105], [5.654, 4.928, 6.789], [6.681, 10.021, 8.899], [5.882, 0.923, 9.182], [0.755, 3.91, 12.016], [3.077, 3.158, 13.272], [1.799, 4.924, 9.319], [6.353, 4.644, 8.236], [8.553, 8.902, 7.481], [7.91, 3.328, 12.003], [1.719, 0.686, 8.58], [6.021, 1.712, 12.569], [7.887, 6.149, 11.845], [9.253, 9.845, 11.664], [4.499, 0.805, 10.04], [1.988, 4.369, 12.991], [2.967, 1.622, 6.011], [2.766, 3.223, 5.7], [8.082, 9.222, 8.978], [2.188, 3.916, 8.069], [7.57, 7.823, 9.768], [4.624, 8.222, 16.508], [8.873, 7.211, 5.452], [7.969, 4.474, 8.446], [9.904, 9.843, 5.44], [2.728, 4.519, 6.654], [9.94, 4.908, 12.336], [0.227, 0.651, 5.981], [0.451, 7.987, 6.821], [4.494, 1.259, 5.518], [4.472, 3.664, 13.914], [9.202, 9.749, 10.026], [8.596, 4.556, 9.904], [2.532, 8.264, 9.488], [1.885, 1.532, 9.956], [8.698, 8.652, 12.641], [8.563, 2.838, 6.058], [2.763, 0.045, 12.063], [8.208, 5.837, 6.028], [6.899, 1.847, 10.072], [2.876, 1.287, 7.605], [3.387, 2.525, 11.814], [8.455, 3.114, 7.672], [5.592, 3.574, 5.924], [8.677, 8.901, 15.491], [9.53, 8.482, 6.267], [0.432, 0.506, 7.597], [6.58, 5.996, 5.981], [1.726, 0.815, 5.319], [8.4, 0.707, 11.965], [4.114, 5.325, 6.915], [0.811, 6.047, 8.608], [7.326, 1.817, 5.643], [6.827, 7.229, 11.069], [1.524, 7.778, 10.661], [3.162, 1.147, 10.949], [4.081, 6.533, 10.912], [1.43, 6.865, 7.356], [7.326, 1.864, 11.616], [1.761, 5.754, 6.205], [8.528, 4.703, 11.475], [0.965, 4.152, 10.451], [8.563, 4.352, 5.372], [3.772, 6.656, 12.515], [5.712, 1.647, 7.756], [3.978, 8.032, 10.234], [5.797, 2.002, 6.186], [0.269, 9.94, 12.177], [2.737, 7.598, 7.986], [9.898, 2.016, 5.677], [8.262, 3.272, 21.868], [9.736, 10.271, 23.252], [10.426, 7.275, 17.372], [9.738, 3.271, 23.252], [1.899, 8.521, 22.149], [1.596, 8.516, 19.952], [0.532, 5.019, 23.62], [3.012, 6.771, 21.865], [6.892, 4.0, 14.434], [5.733, 6.773, 21.671], [8.591, 1.523, 23.681], [3.34, 5.021, 23.679], [8.26, 6.774, 21.869], [0.866, 7.344, 14.267], [9.287, 3.208, 19.006], [8.499, 0.521, 15.811], [0.531, 8.522, 23.623], [1.955, 5.066, 20.037], [5.732, 10.272, 21.671], [8.683, 8.177, 17.459], [4.762, 5.151, 19.164], [6.234, 6.728, 19.442], [0.485, 3.271, 21.664], [5.78, 1.521, 23.628], [3.014, 3.272, 21.864], [8.591, 8.524, 23.681], [4.486, 3.27, 23.255], [1.105, 10.246, 17.451], [7.149, 1.523, 22.156], [3.339, 1.522, 23.678], [9.987, 5.159, 18.946], [4.977, 7.469, 17.924], [7.151, 5.022, 22.155], [1.908, 1.384, 20.027], [0.849, 6.678, 19.406], [7.938, 10.367, 19.567], [0.483, 10.27, 21.666], [6.213, 8.294, 12.134], [0.483, 6.772, 21.666], [8.592, 5.024, 23.68], [0.72, 10.315, 19.388], [7.147, 8.523, 22.158], [1.901, 5.02, 22.149], [5.741, 5.008, 16.416], [6.984, 8.812, 13.931], [2.442, 3.203, 19.293], [10.14, 1.011, 14.92], [4.483, 10.271, 23.256], [9.053, 5.34, 15.647], [2.719, 3.963, 17.236], [7.302, 3.571, 18.152], [3.948, 5.526, 17.388], [1.9, 1.522, 22.149], [9.736, 6.772, 23.252], [9.511, 9.009, 19.196], [5.78, 5.021, 23.625], [9.559, 1.155, 19.442], [4.484, 6.77, 23.255], [5.735, 3.271, 21.671], [0.962, 0.834, 13.454], [7.157, 6.873, 14.302], [7.041, 1.642, 20.017], [3.338, 8.521, 23.677], [9.307, 3.266, 16.966], [0.531, 1.522, 23.62], [4.261, 2.463, 18.907], [7.559, 6.696, 17.947], [4.718, 1.407, 15.429], [5.872, 3.338, 19.563], [3.011, 10.272, 21.865], [8.26, 10.272, 21.868], [5.779, 8.521, 23.63], [2.12, 8.388, 12.628], [2.346, 2.143, 14.323], [3.506, 9.324, 16.808], [0.473, 4.735, 16.925], [5.654, 6.136, 10.732], [3.877, 6.923, 15.704], [5.728, 8.768, 15.509], [9.354, 6.693, 13.848], [1.564, 8.267, 16.196], [5.297, 5.758, 14.206], [7.096, 5.024, 20.134], [2.759, 0.804, 16.18], [7.818, 10.192, 17.59], [2.144, 6.49, 17.789], [7.607, 4.207, 16.268], [7.314, 2.223, 15.942], [7.127, 0.37, 14.384], [0.369, 2.411, 12.353], [1.958, 9.923, 14.63], [0.708, 2.981, 18.368], [6.016, 2.165, 14.434], [6.983, 8.57, 19.992]]}, "structure_after_r2SCAN": {"cell_angstrom": [10.5, 10.5, 29.0], "elements": "O O O Si O Si Si Si Si O O O Si O O Si O O Si O Si O O Si O Si O Si O Si O O O O O Si O O Si O Si O O O O O O Si O O O O O O O Si O Si Si Si Si O Si O O O O O Si O O O O Hf O Hf Hf O O O O O O O O O Hf Hf O O O Hf O Hf O O O O Hf O Hf O O O Hf O Hf Hf O O O O Hf Hf Hf O Hf Hf O Hf O O O Hf Hf Hf O O O Hf O Hf O O O O O O O O Hf O O O Sm O O Sm O O O Sm Sm Sm O Sm O O Ta O O O O O Ta O", "tags": "1010011110010111110000110000100011111101010100100001000111101011010101002212212212222111212111222221221121112122122111121111221212211121211112221111111111111111111111", "positions_angstrom": [[3.179, 5.504, 9.996], [8.64, 5.703, 7.599], [2.169, 9.764, 9.102], [5.654, 4.928, 6.789], [6.681, 10.021, 8.899], [5.906, 0.937, 9.17], [0.773, 3.975, 11.967], [3.186, 3.338, 13.129], [1.812, 4.935, 9.297], [6.353, 4.644, 8.236], [8.553, 8.902, 7.481], [7.939, 3.328, 12.001], [1.719, 0.686, 8.58], [6.035, 1.73, 12.497], [7.813, 6.126, 11.906], [9.345, 9.927, 11.576], [4.522, 0.83, 10.007], [2.022, 4.493, 12.88], [2.967, 1.622, 6.011], [2.766, 3.223, 5.7], [8.082, 9.222, 8.978], [2.188, 3.916, 8.069], [7.593, 7.862, 9.831], [4.743, 8.505, 16.459], [8.873, 7.211, 5.452], [7.969, 4.474, 8.446], [9.904, 9.843, 5.44], [2.728, 4.519, 6.654], [9.953, 4.959, 12.267], [0.227, 0.651, 5.981], [0.451, 7.987, 6.821], [4.494, 1.259, 5.518], [4.594, 3.84, 13.741], [9.259, 9.781, 9.945], [8.566, 4.594, 9.906], [2.512, 8.268, 9.48], [1.896, 1.567, 9.928], [8.747, 8.737, 12.516], [8.563, 2.838, 6.058], [2.841, 0.229, 12.055], [8.208, 5.837, 6.028], [6.926, 1.89, 10.014], [2.876, 1.287, 7.605], [3.457, 2.706, 11.656], [8.455, 3.114, 7.672], [5.592, 3.574, 5.924], [8.855, 9.193, 15.45], [9.53, 8.482, 6.267], [0.432, 0.506, 7.597], [6.58, 5.996, 5.981], [1.726, 0.815, 5.319], [8.443, 0.752, 11.862], [4.114, 5.325, 6.915], [0.811, 6.047, 8.608], [7.326, 1.817, 5.643], [6.829, 7.255, 11.113], [1.512, 7.783, 10.646], [3.213, 1.277, 10.896], [4.097, 6.544, 10.847], [1.43, 6.865, 7.356], [7.343, 1.884, 11.561], [1.761, 5.754, 6.205], [8.514, 4.719, 11.484], [0.963, 4.17, 10.398], [8.563, 4.352, 5.372], [3.798, 6.647, 12.438], [5.712, 1.647, 7.756], [3.961, 8.068, 10.229], [5.797, 2.002, 6.186], [0.334, 10.062, 12.143], [2.737, 7.598, 7.986], [9.898, 2.016, 5.677], [8.395, 3.524, 21.783], [9.869, 10.523, 23.168], [10.501, 7.469, 17.392], [9.871, 3.523, 23.168], [2.031, 8.773, 22.064], [1.706, 8.748, 19.872], [0.665, 5.271, 23.535], [3.145, 7.023, 21.78], [7.008, 4.204, 14.343], [5.866, 7.025, 21.586], [8.724, 1.774, 23.596], [3.472, 5.273, 23.594], [8.393, 7.026, 21.784], [1.045, 7.461, 14.256], [9.413, 3.424, 18.926], [8.664, 0.809, 15.786], [0.664, 8.774, 23.538], [2.083, 5.297, 19.962], [5.864, 10.524, 21.587], [8.796, 8.442, 17.41], [4.879, 5.396, 19.07], [6.35, 6.975, 19.363], [0.618, 3.522, 21.58], [5.913, 1.773, 23.543], [3.147, 3.524, 21.779], [8.724, 8.776, 23.596], [4.618, 3.522, 23.17], [1.154, 10.49, 17.412], [7.282, 1.775, 22.072], [3.471, 1.774, 23.593], [10.106, 5.345, 18.912], [5.109, 7.71, 17.845], [7.283, 5.274, 22.07], [2.047, 1.616, 19.946], [0.957, 6.899, 19.334], [8.033, 10.622, 19.501], [0.616, 10.522, 21.581], [6.211, 8.236, 12.259], [0.616, 7.024, 21.581], [8.725, 5.276, 23.595], [0.818, 10.553, 19.35], [7.28, 8.775, 22.073], [2.034, 5.272, 22.064], [5.861, 5.219, 16.329], [7.158, 9.033, 13.945], [2.573, 3.44, 19.236], [10.324, 1.256, 14.908], [4.616, 10.523, 23.171], [9.185, 5.459, 15.556], [2.906, 4.154, 17.12], [7.419, 3.829, 18.082], [4.087, 5.756, 17.289], [2.033, 1.774, 22.064], [9.869, 7.024, 23.167], [9.609, 9.274, 19.149], [5.913, 5.273, 23.54], [9.677, 1.398, 19.423], [4.616, 7.022, 23.17], [5.868, 3.523, 21.586], [1.084, 0.957, 13.408], [7.377, 7.145, 14.44], [7.164, 1.908, 19.932], [3.471, 8.773, 23.592], [9.413, 3.397, 16.903], [0.664, 1.774, 23.535], [4.386, 2.698, 18.83], [7.673, 6.962, 17.865], [4.865, 1.642, 15.36], [5.992, 3.587, 19.483], [3.144, 10.524, 21.78], [8.393, 10.524, 21.783], [5.912, 8.773, 23.545], [2.304, 8.498, 12.616], [2.477, 2.32, 14.181], [3.663, 9.627, 16.811], [0.631, 4.954, 16.796], [5.672, 6.19, 10.66], [3.987, 7.221, 15.644], [5.835, 9.059, 15.442], [9.508, 6.812, 13.743], [1.689, 8.503, 16.192], [5.462, 6.013, 14.057], [7.212, 5.278, 20.051], [2.839, 1.171, 16.22], [7.934, 10.461, 17.53], [2.266, 6.674, 17.736], [7.711, 4.392, 16.192], [7.395, 2.447, 15.88], [7.33, 0.61, 14.329], [0.388, 2.488, 12.309], [2.092, 10.131, 14.6], [0.861, 3.198, 18.281], [6.126, 2.36, 14.327], [7.106, 8.812, 19.91]]}, "notes_on_the_results": {"known_limit": "Where our DFT code holds a lanthanide's 4f shell in the core, it uses pslibrary's PAW files with an added f projector. That projector was set by agreement with VASP, so a repeat in VASP isn't wholly independent. "}, "run_times": ["melt and quench of 2 cells with the learned potential PET-MAD, 64 runs (166 atoms): 3,091 to 5,809 s each on 4 vCPUs (AMD EPYC, Intel Xeon).", "r²SCAN relaxation in our DFT code, 128 runs (166 atoms): 147 to 1,119 s each on 16 vCPUs (AMD EPYC, Intel Xeon).", "HSE06 single point in our DFT code, 4 runs (166 atoms): 480 to 665 s each on 16 vCPUs (AMD EPYC)."]}